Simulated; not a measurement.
{"formula": "ScPdZn2", "space_group": "Fm-3m", "property": "Bader charges", "method": {"name": "r²SCAN, with Bader's analysis of the density", "program": "our DFT code", "known_error": "In our tests on over 100 crystals, our DFT code's and VASP's mean charges of an element differed by 0.01 e in the median, and by about 0.3 e at most, in perchlorates, where our DFT code's match a calculation with all the electrons."}, "notes": ["A Bader charge is not an oxidation state: in a salt it's usually smaller, and in an alloy it also counts how the atoms share the space.", "Our own script averages the atoms' charges, and gives any maximum of the density on a bond between two like atoms of a non-metal or metalloid to those atoms.", "Electrons between the atoms, as in an electride, count as an atom's unless the density has a maximum there."], "structure": {"cell": {"a": 6.276}, "sites": [["Sc", "4a", 0, 0, 0], ["Pd", "4b", 0.5, 0.5, 0.5], ["Zn", "8c", 0.25, 0.25, 0.25]], "relaxed_in": "r²SCAN", "starting_structure": "a calculated one from the Materials Project"}, "values": {"mean_charges_e": {"Sc": 1.51, "Pd": -1.07, "Zn": -0.22}, "mean_basin_volumes_Å3": {"Sc": 10.8, "Pd": 20.6, "Zn": 15.2}}, "ground_state": {"method": "r²SCAN", "program": "our DFT code", "energy_above_hull_meV_per_atom": 32, "magnetic_order": "none"}, "run_times": {"this_property": ["Our DFT code, r²SCAN single point with Bader charges (4 atoms, 15×15×15 k-mesh): 12 s on 4 vCPUs (Intel Xeon)."]}}